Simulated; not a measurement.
{"formula": "La3MgN3", "space_group": "P4/mmm", "property": "band gap", "method": {"name": "HSE06, without phonons or spin–orbit coupling", "program": "dft", "known_error": "In our tests HSE06 left no gap in two magnets that are measured to have one of about 1 eV or more."}, "notes": ["The calculation keeps the crystal's symmetry, so it could miss a gap that needs orbitals or charges to order, or atoms to pair."], "caution": "The crystal's structure or ground state is in some doubt; see the notes after the results.", "values": {"band_gap_eV": 0.0}, "structure": {"cell": {"a": 3.747, "c": 9.614}, "sites": [["La", "1a", 0, 0, 0], ["La", "2h", 0.5, 0.5, 0.2679], ["Mg", "1b", 0, 0, 0.5], ["N", "1c", 0.5, 0.5, 0], ["N", "2g", 0, 0, 0.2699]], "relaxed_in": "r²SCAN", "starting_structure": "a calculated one from the Alexandria database"}, "ground_state": {"method": "r²SCAN", "program": "dft", "energy_above_hull_meV_per_atom": 61, "band_gap_eV": 0.0, "magnetic_order": "ferromagnetic", "kind_of_order_is_decided_in_this_method": false}, "notes_on_the_results": {"notes": ["Neither spin has a gap at the Fermi level in HSE06.", "Most of the net moment is lost in this run of HSE06.", "The remaining notes are on the crystal's structure and ground state.", "The magnetic order is undecided, since no order with opposed spins was tried. DFT often gives a metal weak moments that the real one lacks, so this one's may not be real."]}, "run_times": {"this_property": ["HSE06 single point with band energies (7 atoms, 147 k-points, bands at 8 k-points, spin-polarised): 39 s on 16 vCPUs (AMD EPYC)."]}}